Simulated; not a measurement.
{"formula": "RbPd2F5", "space_group": "Imma", "property": "band gap and magnetic moments under pressure", "method": {"name": "r²SCAN, from cells of slightly less and more volume with the shape and atoms relaxed, at 0 K", "program": "dft", "known_error": "In our tests of r²SCAN on nine mostly stiff crystals without moments, the gap's dE/d ln V was on average 1.0 eV from the measured one and its dE/dP 7 meV per GPa, though a soft crystal's error per GPa can be many times that, and those tests say nothing of a magnet's slopes."}, "notes": ["The remaining notes are on the crystal's structure and ground state.", "r²SCAN can choose the wrong magnetic order, or give one to a crystal that really has none."], "caution": "Some of these results are doubtful; see the notes after them.", "values": {"gap_slope_with_pressure_meV_per_GPa": -15.4, "gap_slope_with_log_volume_eV": 0.58, "least_direct_gap_slope_with_log_volume_eV": 1.07, "log_moment_slope_with_log_volume": 0.0, "hydrostatic_bulk_modulus_GPa": 37.4}, "structure": {"cell": {"a": 6.306, "b": 7.747, "c": 10.636}, "sites": [["Rb", "4e", 0, 0.25, 0.6007], ["Pd", "4a", 0, 0, 0], ["Pd", "4c", 0.25, 0.25, 0.25], ["F", "4e", 0, 0.25, 0.9098], ["F", "16j", 0.2341, 0.0705, 0.381]], "relaxed_in": "r²SCAN", "starting_structure": "a calculated one from the Materials Project"}, "ground_state": {"method": "r²SCAN", "program": "dft", "energy_above_hull_meV_per_atom": 4, "band_gap_eV": 0.88, "magnetic_order": "antiferromagnetic"}, "notes_on_the_results": {"notes": ["With 2% less and more volume (steps of 0.02 in ln V), and the shape and atoms relaxed, in the same magnetic order, the pressure changes by +0.80 and −0.70 GPa, which is a bulk modulus of 37.4 GPa. Each 1% of volume changes a by 0.43%, b by 0.19% and c by 0.37%.", "The r²SCAN gap changes by −12 meV when squeezed and by +11 meV when stretched, so dE/d ln V is 0.58 eV and dE/dP is −15.4 meV per GPa.", "The least direct gap changes by −22 meV when squeezed and by +21 meV when stretched, so its dE/d ln V is 1.07 eV and its dE/dP is −28.7 meV per GPa.", "The integral of the spin density's size, which is 0.25 μB per atom, changes by +0.01% when squeezed and by −0.01% when stretched, so d ln m/d ln V is 0.00.", "A slope of under 1 eV in the volume is within the method's error, so even its sign is unsure.", "The remaining notes are on the crystal's structure and ground state.", "Without a U, the gap in r²SCAN of a compound with moments on an open d shell can be several times too narrow."]}, "run_times": {"this_property": ["r²SCAN relaxation in a fixed cell, 6 runs (16 atoms, 144 k-points, spin-polarised): from 19 s (1 step) to 37 s (5 steps) on 16 vCPUs (AMD EPYC), summing to 2.9 min.", "r²SCAN single point with band energies, 3 runs (16 atoms, 144 k-points, bands at 52 k-points, spin-polarised): 20 to 25 s each on 16 vCPUs (AMD EPYC), summing to 67 s.", "Together these used 64 vCPU-minutes."]}}